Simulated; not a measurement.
{"formula": "AgGaTe2", "space_group": "I-42d", "property": "electric field gradients and quadrupole couplings", "method": {"name": "r²SCAN+rVV10", "program": "dft", "known_error": "In our tests on 74 crystals, 83 quadrupole couplings of various elements lay typically 10% from the measured ones, and within 25% four times in five, though small ones can be far off."}, "notes": ["The gradients are for atoms at rest. Vzz is the tensor's principal value of largest size. A coupling is the size of eQVzz/h, for the isotope's tabulated quadrupole moment Q (Stone, IAEA, INDC(NDS)-0833, 2021).", "Spin–orbit coupling is left out, which can move the gradients at and beside Te. In our tests it moved some heavy elements' by next to nothing, and Bi's in Bi₂Se₃ by over half.", "The remaining notes are on the crystal's structure and ground state.", "r²SCAN+rVV10 puts Cu's and Ag's filled d levels too high, so such a compound's gap is typically 0.6 to 1.1 eV too narrow, and can close.", "With spin–orbit coupling a gap in r²SCAN+rVV10 is usually too narrow, so it needn't be nearer the real one than the gap without."], "caution": "The crystal's structure or ground state is in some doubt; see the notes after the results.", "values": {"sites": {"Ag": {"Vzz_1e21_V_per_m2": 2.61, "asymmetry": 0.0}, "Ga": {"Vzz_1e21_V_per_m2": -0.05, "asymmetry": 0.0, "Vzz_axis": "along c", "isotope": "69Ga", "quadrupole_coupling_size_MHz": 0.209, "highest_NQR_line_MHz": 0.104}, "Te": {"Vzz_1e21_V_per_m2": -28.5, "asymmetry": 0.78}}}, "structure": {"cell": {"a": 6.327, "c": 12.05}, "sites": [["Ag", "4a", 0, 0, 0], ["Ga", "4b", 0, 0, 0.5], ["Te", "8d", 0.2684, 0.25, 0.125]], "relaxed_in": "r²SCAN+rVV10", "starting_structure": "a measured one from the Crystallography Open Database"}, "ground_state": {"method": "r²SCAN+rVV10", "program": "dft", "energy_above_hull_meV_per_atom": 0, "magnetic_order": "none"}, "notes_on_the_results": {"notes": ["By Löwdin's projections, Ga's p orbital along the axis of Vzz holds 0.63 electrons, and the two across it 0.63 each on average. These counts move charge from anions to cations, so they compare only between sites with like neighbours, and to about 0.03 electron. So small an imbalance says little about the gradient.", "The remaining notes are on the crystal's structure and ground state.", "Learned potentials relaxed some other structures of this formula and put them higher, and DFT didn't calculate them, so one may still be lower."]}, "run_times": {"this_property": ["r²SCAN+rVV10 single point with electric field gradients (8 atoms, 147 k-points): 17 s on 4 vCPUs (AMD EPYC).", "r²SCAN+rVV10 single point (8 atoms, 147 k-points): 45 s on 4 vCPUs (Intel Xeon).", "Together these used 4.1 vCPU-minutes."]}}